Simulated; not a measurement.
{"formula": "SrNi2(AsO4)2", "space_group": "R-3", "property": "relaxed structure and formation energy", "method": {"name": "r²SCAN+U (U = 2.4 eV on Ni)", "program": "dft", "known_error": "On oxides and halides with a U in our tests, it missed measured formation enthalpies by 0.03 eV per atom and volumes by 1% on average. Its competing phases and elements may have used any of our builds. Put on one zero, their energies agreed within 0.13 meV per atom in nine of ten, but about one magnetic run in fifty ended in another state."}, "notes": ["A learned potential took the relaxation's first steps, and DFT finished it. No distortion of lower symmetry was looked for, except any that an order of spins or orbitals brings, so the crystal may be unstable against one.", "The hull is built from a list of measured and predicted phases of these elements, in the same method. Most of those were relaxed by a learned potential and then loosely by DFT, which in a few left the potential's cell as it was.", "The energies of the metals with a U, and of O₂, F₂ and Cl₂, each have a shift that is fitted to measured formation enthalpies.", "A label such as O1 counts that element's sites, in the structure's order.", "The formation energy is relative to fcc Sr (ferromagnetic in r²SCAN, unlike the real metal; the moments lower that metal by about 8 meV per Sr atom), Ni's fitted energy, black As (not its usual form) and O₂'s fitted energy.", "Our list of phases has no other structure of this formula, so none was compared.", "Its gap is called direct or indirect in the zone of the magnetic cell, which is twice as large as the crystal's primitive cell and folds its bands.", "In our tests on oxides of divalent Mn or Ni, the gap in r²SCAN with a U was mostly too narrow, by up to 1.8 eV.", "r²SCAN+U can choose the wrong magnetic order, or give one to a crystal that really has none."], "structure": {"cell": {"a": 4.939, "c": 22.306}, "sites": [["Sr", "3a", 0, 0, 0], ["Ni", "6c", 0, 0, 0.17], ["As", "6c", 0, 0, 0.4216], ["O", "6c", 0, 0, 0.3474], ["O", "18f", 0.0113, 0.3308, 0.1123]], "relaxed_in": "r²SCAN+U (U = 2.4 eV on Ni)", "before_relaxation": {"source": "a calculated one from the Open Quantum Materials Database", "space_group": "R-3", "cell": {"a": 4.929, "c": 22.343}, "sites": [["Sr", "3a", 0, 0, 0], ["Ni", "6c", 0, 0, 0.1699], ["As", "6c", 0, 0, 0.4214], ["O", "6c", 0, 0, 0.3461], ["O", "18f", 0.0044, 0.3251, 0.1122]]}}, "values": {"formation_energy_eV_per_atom": -1.808, "energy_above_hull_meV_per_atom": 5, "band_gap_eV": 3.71, "gap_is_direct": true, "least_direct_gap_eV": 3.71, "density_g_per_cm3": 5.11, "volume_Å3_per_atom": 12.08, "magnetic_order": "antiferromagnetic", "kind_of_order_is_decided_in_this_method": true, "net_moment_μB_per_formula_unit": 0.0, "dimensions_of_bonding": 3, "is_polar": false, "nearest_neighbours_Å": {"As–O": 1.66, "Ni–O": 2.05, "Sr–O": 2.87}, "neighbours": {"Sr": "12 O (6 at 2.87 and 6 at 2.98 Å) [SrO₁₂ cuboctahedron]", "Ni": "6 O (3 at 2.05 and 3 at 2.06 Å) [NiO₆ octahedron, angles 85 to 92°]", "As": "4 O (1 at 1.66 and 3 at 1.71 Å) [AsO₄ tetrahedron]", "O1": "1 As at 1.66 Å and 3 Sr at 2.87 Å", "O2": "1 As at 1.71 Å, 2 Ni at 2.05 and 2.06 Å and 1 Sr at 2.98 Å"}, "shortest_distances_of_other_pairs_Å": {"Ni–Ni": 2.86, "Sr–Ni": 3.79}, "lowest_mixture_of_other_formulas": [{"formula": "Ni3(AsO4)2", "space_group": "Cmce", "share_of_atoms": 0.667, "formation_energy_eV_per_atom": -1.414, "structure_is_from": "the Materials Project"}, {"formula": "Sr3(AsO4)2", "space_group": "R-3m", "share_of_atoms": 0.333, "formation_energy_eV_per_atom": -2.61, "structure_is_from": "the Materials Project"}], "energy_above_that_mixture_meV_per_atom": 5}, "notes_on_the_results": {"notes": ["Through its 12 O, Sr shares faces with 2 Ni, edges with 6 Sr and 6 As, and corners with 6 Ni. Through its 6 O, Ni shares a face with 1 Sr, edges with 3 Ni, and corners with 3 Sr and 6 As. Through its 4 O, As shares edges with 3 Sr, and corners with 6 Ni.", "The relaxed crystal is itself among the listed phases, one from OQMD.", "Occupations of the d shells' natural orbitals, out of 1 for each spin, with U = 2.4 eV on Ni: Ni, majority 1.00 × 3, 0.99 × 2 and minority 1.00 × 3, 0.14, 0.13."]}, "run_times": {"relaxation_and_ground_state": ["The learned potential PET-OMat, first guess at the structure, which DFT may not use (13 atoms): 9 s on 4 vCPUs (AMD EPYC).", "r²SCAN+U single point (13 atoms, 64 k-points, spin-polarised): 13 s on 4 vCPUs (Intel Xeon Platinum 8259CL).", "r²SCAN+U single point, 2 runs (spin-polarised): 7 s (13 atoms, 256 k-points) and 16 s (26 atoms, 128 k-points) on 16 vCPUs (AMD EPYC).", "r²SCAN+U relaxation (13 atoms, 64 k-points, spin-polarised, 6 steps): 9 s on 4 vCPUs (AMD EPYC 9R45).", "r²SCAN+U single point, 5 runs (13 atoms, light settings): from 6 s (64 k-points) to 11 s (128 k-points, spin-polarised) on 4 vCPUs (AMD EPYC), summing to 45 s.", "r²SCAN+U single point, 6 runs (26 atoms, spin-polarised, light settings): from 6 s (49 k-points) to 12 s (64 k-points) on 16 vCPUs (AMD EPYC), summing to 52 s.", "r²SCAN+U single point with band energies (26 atoms, 128 k-points, bands at 154 k-points, spin-polarised): 39 s on 16 vCPUs (AMD EPYC).", "r²SCAN+U single point with band energies (26 atoms, 128 k-points, bands at 7 k-points, spin-polarised): 88 s on 4 vCPUs (Intel Xeon Platinum 8488C).", "Together these used 41 vCPU-minutes."]}}